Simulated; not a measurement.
{"formula": "Pd5Ga3", "space_group": "Pbam", "property": "pair of antisites", "of": {"defect": "Ga and Pd on each other's sites", "charge": 0}, "method": {"name": "r²SCAN supercell, relaxed in a fixed cell", "program": "dft", "known_error": "It wasn't checked against measurement; in our tests larger cells changed it by up to 0.52 eV, and may change it by more where the two atoms aren't neighbours or leave their sites."}, "notes": ["Two nearby atoms of unlike elements, from among Ga and Pd, were exchanged in a supercell of 64 atoms that repeats every 9.7 Å, and all atoms were relaxed in the fixed cell.", "An element's sites are numbered in the order in which the structure lists them."], "caution": "The crystal's structure or ground state is in some doubt; see the notes after the results.", "values": {"energy_to_exchange_two_nearby_atoms_eV": 1.23}, "structure": {"cell": {"a": 5.463, "b": 10.586, "c": 4.029}, "sites": [["Pd", "2a", 0, 0, 0], ["Pd", "4g", 0.0987, 0.2688, 0], ["Pd", "4h", 0.1878, 0.6046, 0.5], ["Ga", "2c", 0, 0.5, 0], ["Ga", "4h", 0.1514, 0.8541, 0.5]], "relaxed_in": "r²SCAN", "starting_structure": "a calculated one from the Materials Project"}, "ground_state": {"method": "r²SCAN", "program": "dft", "energy_above_hull_meV_per_atom": 13, "magnetic_order": "none"}, "notes_on_the_results": {"notes": ["The cheapest pair is Ga2–Pd2 (2.60 Å), whose exchange takes 1.23 eV.", "The mean distance to the atoms that were nearest to each site goes from 2.67 to 2.80 Å with Pd on Ga2's site (8 Pd and 1 Ga, which end at 2.50 to 2.93 Å) and from 2.68 to 2.72 Å with Ga on Pd2's site (3 Pd and 4 Ga, which end at 2.50 to 2.90 Å). The only distance that shortens by 0.4 Å or more, to under 3.6 Å, is Ga–Pd, from 3.17 to 2.69 Å.", "A learned potential (PET-OMat) gave DFT its first guesses, and found no other low minimum by pushing the atoms around this pair, leaving aside any in which it goes back. Also relaxed: Ga1–Pd2 (2.51 Å), 0.03 eV higher; Ga2–Pd2 (2.76 Å), 0.06 eV higher; Ga2–Pd3 (2.57 Å), 0.38 eV higher; Ga2–Pd1 (2.67 Å), 0.40 eV higher; Ga2–Pd3 (2.65 Å), 0.47 eV higher; Ga1–Pd3 (2.52 Å), 0.49 eV higher; Ga2–Pd3 (2.79 Å), 0.59 eV higher; Ga1–Pd1 (2.73 Å), 0.60 eV higher. Part of that comparison is only on the relaxation's coarser k-points.", "The remaining notes are on the crystal's structure and ground state.", "Learned potentials relaxed some other structures of this formula and put them higher, and DFT didn't calculate them, so one may still be lower."]}, "run_times": {"this_property": ["The learned potential PET-OMat, relaxations of a supercell with an antisite pair (64 atoms, 9 defect positions): 54 s on 16 vCPUs (AMD EPYC).", "r²SCAN relaxation in a fixed cell, 10 runs (64 atoms, 16 k-points): from 43 s (4 steps) to 87 s (5 steps) on 16 vCPUs (AMD EPYC), summing to 10 min.", "r²SCAN single point, 23 runs: from 25 s (16 atoms, 720 k-points) to 6.9 min (64 atoms, 180 k-points) on 16 vCPUs (AMD EPYC), summing to 52 min.", "r²SCAN single point (16 atoms, 64 k-points): 14 s on 4 vCPUs (AMD EPYC).", "Together these used 17 vCPU-hours.", "Its runs, timed or not, include those on the perfect crystal."]}}